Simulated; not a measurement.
{"formula": "CuTeF6", "space_group": "C2/c", "property": "band gap and magnetic moments under pressure", "method": {"name": "r²SCAN, from cells of slightly less and more volume with the shape and atoms relaxed, at 0 K", "program": "dft", "known_error": "In our tests of r²SCAN on nine mostly stiff crystals without moments, the gap's dE/d ln V was on average 1.0 eV from the measured one and its dE/dP 7 meV per GPa, though a soft crystal's error per GPa can be many times that, and those tests say nothing of a magnet's slopes."}, "notes": ["The slopes leave out spin–orbit coupling, which can change them.", "The remaining notes are on the crystal's structure and ground state.", "r²SCAN can choose the wrong magnetic order, or give one to a crystal that really has none."], "caution": "Some of these results are doubtful; see the notes after them.", "structure": {"cell": {"a": 5.2, "b": 8.773, "c": 9.82, "beta": 93.95}, "sites": [["Cu", "4e", 0, 0.3294, 0.25], ["Te", "4a", 0, 0, 0], ["F", "8f", 0.1331, 0.1719, 0.3738], ["F", "8f", 0.1632, 0.4822, 0.3705], ["F", "8f", 0.1691, 0.1544, 0.8802]], "relaxed_in": "r²SCAN", "starting_structure": "a calculated one from the Alexandria database"}, "values": {"gap_slope_with_pressure_meV_per_GPa": 23.5, "gap_slope_with_log_volume_eV": -0.66, "least_direct_gap_slope_with_log_volume_eV": -0.24, "log_moment_slope_with_log_volume": -0.21, "hydrostatic_bulk_modulus_GPa": 28.1}, "ground_state": {"method": "r²SCAN", "program": "dft", "energy_above_hull_meV_per_atom": 123, "band_gap_eV": 0.67, "band_gap_with_spin_orbit_eV": 0.65, "magnetic_order": "antiferromagnetic"}, "notes_on_the_results": {"notes": ["With 2% less and more volume (steps of 0.02 in ln V), and the shape and atoms relaxed, in the same magnetic order, the pressure changes by +0.61 and −0.52 GPa, which is a bulk modulus of 28.1 GPa. Each 1% of volume changes a by 0.44%, b by 0.52% and c by 0.05%, and the angles too.", "The r²SCAN gap changes by +12 meV when squeezed and by −14 meV when stretched, so dE/d ln V is −0.66 eV and dE/dP is 23.5 meV per GPa.", "The least direct gap changes by +4 meV when squeezed and by −6 meV when stretched, so its dE/d ln V is −0.24 eV and its dE/dP is 8.7 meV per GPa.", "The integral of the spin density's size, which is 0.12 μB per atom, changes by +0.39% when squeezed and by −0.44% when stretched, so d ln m/d ln V is −0.21.", "A slope of under 1 eV in the volume is within the method's error, so even its sign is unsure.", "The remaining notes are on the crystal's structure and ground state.", "The crystal's relaxation began in space group P-31c with 16 atoms in the primitive cell, and didn't keep that symmetry.", "Against the structure on which the magnetic orders were first compared, the lowest one's relaxation strains the crystal by up to 4.2% and shifts atoms by up to 0.11 Å.", "Without a U, the gap in r²SCAN of a compound with moments on an open d shell can be several times too narrow."]}, "run_times": {"this_property": ["r²SCAN relaxation in a fixed cell, 11 runs (32 atoms, 112 k-points, spin-polarised): from 91 s (2 steps) to 8.5 min (5 steps) on 16 vCPUs, summing to 50 min.", "r²SCAN single point, 3 runs (16 atoms, spin-polarised): from 25 s (168 k-points) to 59 s (196 k-points) on 16 vCPUs, summing to 2.2 min.", "r²SCAN single point with band energies, 3 runs (16 atoms, spin-polarised): from 66 s (168 k-points, bands at 89 k-points) to 2.4 min (196 k-points, bands at 90 k-points) on 16 vCPUs (Intel Xeon), summing to 4.8 min.", "Together these used 15 vCPU-hours."]}}